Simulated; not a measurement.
{"formula": "TiCu4Au", "space_group": "F-43m", "property": "optical response and colour of a metal", "method": {"name": "r²SCAN", "program": "dft", "known_error": "In our tests on 21 metals, its reflectance near 633 nm missed the measured one by 4 percentage points in the median, but by 19 to 28 in copper, TiN and AuAl₂, and in an earlier test by 38 in VN."}, "notes": ["The spectrum is that of independent particles, without local fields or spin–orbit coupling. The free electrons' damping isn't calculated, but taken as 0.1 eV. The transitions between bands are smeared by 0.1 eV, and their lifetimes, which would smooth peaks and dips, are left out.", "A reflectance is a flat surface's at normal incidence, and the colour is that of its mirror reflection in daylight. They and ε are means over polarisations. The film is free-standing and has that mean ε, and the sunlight is AM1.5G. The sphere is far smaller than the wavelength, and a value for a range is a mean over photon energy. The dip is the lowest clear local minimum from 390 to 750 nm, and its place is only rough.", "r²SCAN puts the filled d bands of Cu too high, so any transitions from them begin too low, in a true metal by some tenths of an eV.", "The lowest plasmon is taken as the first energy at which ε₁ rises through zero with an ε₂ under 2, or under 5 if that zero is sharp. The strongest peak of energy loss can lie far higher. Over 8 eV ε₁ often grazes zero, so the plasmon can be many eV wide, and another zero could have counted. Its energy hasn't been tested against measurement."], "values": {"unscreened_plasma_energy_of_free_electrons_eV": 3.57, "interband_onset_eV": null, "reflectance_percent": {"450 nm": 60, "550 nm": 52, "633 nm": 55, "650 nm": 54}, "permittivity_at_633_nm": {"ε1": 2.7, "ε2": 24}, "dip_in_reflectance": {"wavelength_nm": 410, "reflectance_percent": 52}, "interband_ε2": {"0.5 eV": 46, "0.75 eV": 79, "1 eV": 47, "1.25 eV": 42, "1.5 eV": 25, "2 eV": 24, "3 eV": 15, "5 eV": 5.6}, "colour_CIELAB": {"L*": 79, "a*": 1, "b*": -4, "C*": 5}, "sunlight_absorbed_by_an_opaque_piece_percent": 40, "daylight_through_a_10_nm_film_percent": 19, "absorption_of_a_small_sphere_in_water_um2_per_um3": {"400 to 700 nm": 13, "700 to 1350 nm": 4.8}, "mean_interband_ε2_from_800_to_2500_nm": 49}, "structure": {"cell": {"a": 6.793}, "sites": [["Ti", "4a", 0, 0, 0], ["Cu", "16e", 0.6251, 0.6251, 0.6251], ["Au", "4c", 0.25, 0.25, 0.25]], "relaxed_in": "r²SCAN", "starting_structure": "a calculated one from the Alexandria database"}, "ground_state": {"method": "r²SCAN", "program": "dft", "energy_above_hull_meV_per_atom": 5, "magnetic_order": "none"}, "notes_on_the_results": {"notes": ["The mean ε₁ first rises through zero at 0.37 eV, but with an ε₂ of 47 that is too damped to count as a plasmon. The lowest zero that is sharp, or has little loss, is the plasmon at 10.58 eV.", "Up to 8 eV, the mean ε₂ of the transitions between bands has a local peak of 79 at 0.8 eV. It is already over 1 at 0.3 eV, the lowest energy that is looked at, so no onset is given. A clear window, in which it stays under 1 just above the plasmon, is looked for only where the plasmon lies under 5 eV.", "The absorption of a small sphere of it in water has no strong, clear peak between 0.5 and 5 eV, but rises to 95 μm² per μm³ by 5 eV. The sphere's plasmon needs ε₁ near −3.5 and a small ε₂."]}, "run_times": {"this_property": ["r²SCAN single point with independent-particle optics (6 atoms, 9×9×9 k-mesh, 31 empty bands, k·p interpolation between the k-points): 4.4 min on 4 vCPUs (AMD EPYC)."]}}